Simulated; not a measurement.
{"series": "Capture at the levels of Mn_Ga–Si_Ga in wurtzite GaN", "what_changes": "the charge", "about": "These values are gathered from the members' own records, and the series may have further members that aren't given here. A pair of members is compared in the methods that have both. The methods disagree on it if two put it in opposite orders, each by more than any stated margin, and it's otherwise too close to tell if one is within that margin. Signs are counted likewise. A percentage is null where the mean size is within the margin. Agreement between methods doesn't show that they're right.", "quantities": [{"quantity": "the level above the valence band, in eV", "methods_and_checks": ["DFT, in supercells of 120 to 224 sites, with the screened hybrid HSE06, r²SCAN with 1/ε∞ of exact exchange (DD-r²SCAN), the middle-range hybrid HISS and plain r²SCAN. Each has its own band edges and its own curves, along the line between the two charges' minima. A small v is a vacancy. HSE06's levels passed their lab check, missing 55 measured ones, mostly in Si, Ge and GaN, by 0.13 eV on average (10% of the gap), while HISS's and r²SCAN's failed it. HSE06's differences within a host missed by 0.14 eV, nearly their own mean size, its only three in oxides were about 0.4 eV too shallow, and no gate oxide or silicon nitride was checked."], "members": [{"member": "(+2/+1)", "note": "Its own record has further notes.", "HSE06": 0.41, "DD-r²SCAN": 0.57, "HISS": 0.41, "r²SCAN": 0.33}, {"member": "(+1/0)", "HSE06": 1.2, "DD-r²SCAN": 1.35, "HISS": 1.26, "r²SCAN": 1.02}], "agreement": {"margin": 0.03, "all methods": {"on_each_member's_sign": {"disagree": 0}, "on_each_pair's_order": {"disagree": 0}}, "DD-r²SCAN against HSE06": {"on_each_member's_sign": {"disagree": 0}, "on_each_pair's_order": {"disagree": 0}, "mean_difference": 0.155, "mean_absolute_difference_as_percent_of_the_mean_size": 19.3, "mean_absolute_difference_in_changes_between_members_as_percent_of_their_mean_size": 1.3}, "HISS against HSE06": {"on_each_member's_sign": {"disagree": 0}, "on_each_pair's_order": {"disagree": 0}, "mean_difference": 0.03, "mean_absolute_difference_as_percent_of_the_mean_size": 3.7, "mean_absolute_difference_in_changes_between_members_as_percent_of_their_mean_size": 7.6}, "r²SCAN against HSE06": {"on_each_member's_sign": {"disagree": 0}, "on_each_pair's_order": {"disagree": 0}, "mean_absolute_difference_as_percent_of_the_mean_size": 16.1, "mean_absolute_difference_in_changes_between_members_as_percent_of_their_mean_size": 12.7}}}, {"quantity": "the mean of the two charges' relaxation energies, in eV", "methods_and_checks": ["DFT, in supercells of 120 to 224 sites, with the screened hybrid HSE06, r²SCAN with 1/ε∞ of exact exchange (DD-r²SCAN), the middle-range hybrid HISS and plain r²SCAN. Each has its own band edges and its own curves, along the line between the two charges' minima. A small v is a vacancy. These missed their lab check: 20 in HSE06, mostly in GaN, were too large by 0.17 eV on average (53% of their mean), as an offset and not a factor, though changes within a host were good to 28%."], "members": [{"member": "(+2/+1)", "note": "Its own record has further notes.", "HSE06": 0.66, "DD-r²SCAN": 0.65, "HISS": 0.67, "r²SCAN": 0.61}, {"member": "(+1/0)", "HSE06": 0.69, "DD-r²SCAN": 0.69, "HISS": 0.77, "r²SCAN": 0.6}], "agreement": {"margin": 0.03, "all methods": {"on_each_member's_sign": {"disagree": 0}, "on_each_pair's_order": {"agree": 0, "disagree": 0}}, "DD-r²SCAN against HSE06": {"on_each_member's_sign": {"disagree": 0}, "on_each_pair's_order": {"agree": 0, "disagree": 0}, "mean_difference": -0.005, "mean_absolute_difference_as_percent_of_the_mean_size": 0.7, "mean_absolute_difference_in_changes_between_members_as_percent_of_their_mean_size": null}, "HISS against HSE06": {"on_each_member's_sign": {"disagree": 0}, "on_each_pair's_order": {"agree": 0, "disagree": 0}, "mean_difference": 0.045, "mean_absolute_difference_as_percent_of_the_mean_size": 6.7, "mean_absolute_difference_in_changes_between_members_as_percent_of_their_mean_size": null}, "r²SCAN against HSE06": {"on_each_member's_sign": {"disagree": 0}, "on_each_pair's_order": {"agree": 0, "disagree": 0}, "mean_difference": -0.07, "mean_absolute_difference_as_percent_of_the_mean_size": 10.4, "mean_absolute_difference_in_changes_between_members_as_percent_of_their_mean_size": null}}}, {"quantity": "the classical barrier to capturing an electron, in eV, where the level is in the gap and the curves give one under 2.5", "methods_and_checks": ["DFT, in supercells of 120 to 224 sites, with the screened hybrid HSE06, r²SCAN with 1/ε∞ of exact exchange (DD-r²SCAN), the middle-range hybrid HISS and plain r²SCAN. Each has its own band edges and its own curves, along the line between the two charges' minima. A small v is a vacancy. These missed their lab check: half of 16 in HSE06 were 0.12 to 2.3 eV where the measured activation energy is under 0.09, so a high one doesn't show that the real capture is slow."], "members": [{"member": "(+2/+1)", "note": "Its own record has further notes. HSE06's, DD-r²SCAN's and r²SCAN's rest on an extended curve."}, {"member": "(+1/0)"}]}, {"quantity": "the classical barrier to capturing a hole, in eV, where the level is in the gap and the curves give one under 2.5", "methods_and_checks": ["DFT, in supercells of 120 to 224 sites, with the screened hybrid HSE06, r²SCAN with 1/ε∞ of exact exchange (DD-r²SCAN), the middle-range hybrid HISS and plain r²SCAN. Each has its own band edges and its own curves, along the line between the two charges' minima. A small v is a vacancy. These missed their lab check: half of 16 in HSE06 were 0.12 to 2.3 eV where the measured activation energy is under 0.09, so a high one doesn't show that the real capture is slow."], "members": [{"member": "(+2/+1)", "note": "Its own record has further notes.", "HSE06": 0.02, "DD-r²SCAN": 0.0, "HISS": 0.02, "r²SCAN": 0.03}, {"member": "(+1/0)", "note": "HSE06's, DD-r²SCAN's, HISS's and r²SCAN's rest on an extended curve."}]}]}